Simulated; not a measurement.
{"formula": "KTlPb2Cl6", "space_group": "R3", "property": "Bader charges", "method": {"name": "r²SCAN+rVV10, with Bader's analysis of the density", "program": "our DFT code", "known_error": "In our tests on over 100 crystals, our DFT code's and VASP's mean charges of an element differed by 0.01 e in the median, and by about 0.3 e at most, in perchlorates, where our DFT code's match a calculation with all the electrons."}, "notes": ["A Bader charge is not an oxidation state: in a salt it's usually smaller, and in an alloy it also counts how the atoms share the space.", "Our own script averages the atoms' charges, and gives any maximum of the density on a bond between two like atoms of a non-metal or metalloid to those atoms.", "The values leave out spin–orbit coupling.", "The remaining notes are on the crystal's structure and ground state.", "Without spin–orbit coupling, the gap in r²SCAN+rVV10 of a halide of Tl or Pb is typically about 10% too narrow.", "With spin–orbit coupling a gap in r²SCAN+rVV10 is usually too narrow, so it needn't be nearer the real one than the gap without."], "values": {"mean_charges_e": {"K": 0.87, "Tl": 0.76, "Pb": 1.33, "Cl": -0.72}, "mean_basin_volumes_Å3": {"K": 21.9, "Tl": 34.8, "Pb": 24.9, "Cl": 34.8}}, "structure": {"cell": {"a": 7.827, "c": 18.131}, "sites": [["K", "3a", 0, 0, 0], ["Tl", "3a", 0, 0, 0.4941], ["Pb", "3a", 0, 0, 0.2278], ["Pb", "3a", 0, 0, 0.7244], ["Cl", "9b", 0.0693, 0.3733, 0.2921], ["Cl", "9b", 0.0818, 0.7157, 0.7963]], "relaxed_in": "r²SCAN+rVV10", "starting_structure": "a calculated one from the Alexandria database"}, "ground_state": {"method": "r²SCAN+rVV10", "program": "our DFT code", "energy_above_hull_meV_per_atom": 56, "magnetic_order": "none"}, "run_times": {"this_property": ["Our DFT code, r²SCAN+rVV10 single point with Bader charges (10 atoms, 5×5×5 k-mesh): 38 s on 4 vCPUs (Intel Xeon)."]}}